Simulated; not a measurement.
{"property": "adsorption energy", "adsorbate": "NiCp2", "adsorbate_name": "bis(cyclopentadienyl)nickel", "adsorbate_formula": "C10H10Ni", "surface": "bare monoclinic ZrO₂(-111)", "series": ["Adsorption of the compounds MCp2 on bare monoclinic ZrO₂(-111), changing the central atom M", "Adsorption of NiCp2 on bare oxides, changing the oxide"], "definition": "The energy of the slab with one adsorbate, less those of the relaxed clean slab and the free adsorbate, so that a negative one means binding. It has no zero-point, thermal or spin–orbit term.", "method": "Plane-wave PAW DFT, with a dipole correction and Gaussian smearing of 0.01 eV, extrapolated to none. r²SCAN+rVV10 relaxed the slabs at a cutoff of 570 eV with the Γ point. rev-vdW-DF2, RPBE-D3, HSE06-D3 and ωB97M-V are self-consistent single points on those structures, at 510 eV (570 for ωB97M-V). D3 is the dftd3 library's, with zero damping for RPBE and Becke–Johnson damping for HSE06. The free adsorbate is in a box, at Γ, relaxed from a conformer that the learned potential OrbMol chose. The DFT code's cutoffs are the middle of a smooth edge, and its single points have its search for lower electronic states. Its runs with the adsorbate are spin-polarised, with a free moment.", "slab": "The slab was cut from the bulk crystal, with 3 trilayers, of which the lowest is held. Its back is bare and relaxed. Its cell has 72 O and 36 Zr, and one adsorbate on one side, which is 0.75 per nm².", "search": "The learned potential PET-MAD with D3 and another learned potential proposed poses from 240 starts and 48 further moves. DFT took a few steps in 14 trials, and went on to relax 4. The search was for the whole molecule, and didn't look for its reactions, whose products may lie much lower. A further search with PET-MAD, from 80 more starts, let the molecule's ligands slip on its metal, and DFT's trials include its best whole poses. Starts were put in contact, so a barrier may lie between the gas and a structure here.", "known_errors": "Against 25 measured energies of small molecules on bare MgO, TiO₂ and ZnO, r²SCAN+rVV10 passed our check. It missed them by 0.12 eV on average (20% of their mean), always binding too strongly, and changes between like cases by 0.08 eV (23%). The other methods' errors in the energies were 9% in rev-vdW-DF2, 17% in RPBE-D3, 24% in HSE06-D3 and 19% in ωB97M-V. None of those adsorbates had Ni, so this case counts as unchecked. In 76 adsorptions of molecules on silicon and, less often, its oxide and nitride, mostly weak ones, the mean differences from our values corrected to CCSD(T) were 8% (0.05 eV) for r²SCAN+rVV10, 10% for rev-vdW-DF2, 12% for ωB97M-V, 15% for RPBE-D3 and 17% for HSE06-D3. In 70 random cases, two searches that were at least as thorough as this one differed by over 0.05 eV in five (by up to 1.2 eV, or about 50%), and in a sixth only one of them found a minimum with the molecule whole. So a lower structure is missed in a few per cent or more. In 25 cases, 1.3 to 2 times the area moved the energy by 0.02 eV on average (1%), and 0.19 at most. In 27 cases on nine crystalline faces, a slab half as thick again moved it by 0.01 eV on average (1%) and 0.08 at most, but on rutile TiO₂(110) the thickness moved it by up to 0.3 eV (12%).", "adsorption_energy_eV": {"r²SCAN+rVV10": -1.02, "rev-vdW-DF2": -0.83, "RPBE-D3": -0.82, "HSE06-D3": -1.1, "ωB97M-V": -1.09}, "agreement": "The 5 functionals agree on the sign. They span 0.28 eV, or 27% of r²SCAN+rVV10's value.", "log10_of_the_desorption_rate_per_s": {"about": "Only an estimate, which takes the binding energy for the barrier. Its prefactor of 1e16 per second is assumed, and could be off by two or three powers of ten. Each 0.1 eV of error in the energy is about another, and r²SCAN+rVV10 mostly binds too strongly, so the true rate is probably higher, and may lie outside the range. A reaction may come first.", "150 °C": {"r²SCAN+rVV10": 4, "range_over_the_functionals": [3, 6]}, "300 °C": {"r²SCAN+rVV10": 7, "range_over_the_functionals": [6, 9]}}, "in_r²SCAN+rVV10": {"geometry": {"about": "A bond here is a distance within 0.4 Å of the sum of two covalent radii, or 0.3 Å with H, and a partial one within about 0.7 Å.", "binding": "Its C is near enough to the surface's Zr for a long or partial bond.", "bonds_to_the_surface": {"adsorbate C (which had bonds to 2 C, 1 H and 1 Ni) to surface Zr (which had bonds to 6 O)": {"ang": [2.99], "bond_index_ICOBI": [0.07]}}, "height_of_its_lowest_C_over_the_outermost_O_ang": 1.39, "its_most_changed_bonds_free_and_adsorbed_ang": {"Ni–C": [[2.168, 2.15], [2.168, 2.152], [2.168, 2.181], [2.168, 2.156]]}, "largest_move_in_the_slab_but_for_H_ang": {"O": 0.28}, "shortest_distance_to_its_periodic_images_ang": 7.28}, "parts_of_the_energy_eV": {"straining_the_slab": 0.16, "straining_the_adsorbate": 0.03, "joining_the_two_in_those_shapes": -1.21}, "rVV10's_term_within_the_whole_eV": -0.51, "bader_charges_e": {"net_on_the_adsorbate's_atoms": 0.06, "at_its_closest_bonds_before_and_after": {"adsorbate C (which had bonds to 2 C, 1 H and 1 Ni)": [-0.12, -0.2], "surface Zr (which had bonds to 6 O)": [2.65, 2.64]}}, "dipole_of_the_free_adsorbate_debye": 0.0, "shift_of_the_vacuum_level_on_adsorption_eV": -0.67, "moments_muB": {"free_adsorbate": 2.0, "clean_slab": 0.0, "slab_with_the_adsorbate": 2.0, "of_which_on_the_adsorbate_by_hirshfeld": 1.94}, "structure": {"about": "In Å, from the slab's nearest atom, with z along the outward normal.", "cell_ang": [[11.97, 0.0, 0.0], [-4.981, 11.115, 0.0], [0.0, 0.0, 30.0]], "adsorbate": ["Ni 0.05 -3.44 3.49", "C 0.99 -1.98 4.76", "C -0.39 -2.09 5.11", "C -0.63 -3.42 5.54", "C 0.59 -4.14 5.46", "C 1.59 -3.25 4.98", "H 1.48 -1.10 4.38", "H -1.12 -1.30 5.03", "H -1.59 -3.82 5.85", "H 0.73 -5.18 5.71", "H 2.62 -3.50 4.80", "C -0.65 -4.98 2.14", "C 0.67 -4.61 1.76", "C 0.66 -3.23 1.40", "C -0.68 -2.74 1.56", "C -1.48 -3.83 2.02", "H -0.96 -5.97 2.44", "H 1.53 -5.26 1.77", "H 1.52 -2.61 1.19", "H -0.98 -1.72 1.40", "H -2.54 -3.78 2.24"], "nearest_atoms_of_the_slab": ["O 0.00 0.00 0.00", "O -2.74 -0.93 -0.51", "O 2.96 -4.67 -0.53", "O 2.99 -0.86 -0.43", "O -0.65 -7.35 0.01", "O -3.34 -4.58 -0.43", "Zr 1.04 -4.24 -1.38", "O -0.14 -2.41 -1.39", "Zr -2.13 -3.02 -1.14", "O -0.90 -4.78 -0.99", "Zr 1.12 -0.77 -1.46", "Zr 4.16 -2.77 -0.89", "O 2.28 -2.68 -2.12", "Zr -1.50 0.95 -0.90", "Zr -2.18 -6.46 -0.90", "O 2.32 -8.26 -0.43", "Zr 3.53 -6.71 -1.14", "O 1.47 -6.25 -1.92"]}}, "orbital_levels_from_the_vacuum_eV": {"about": "A thin slab's edges differ from a thick crystal's, and may be those of either face. An empty level within 1.2 eV of the vacuum is left out.", "r²SCAN+rVV10": {"clean_slab_over_the_whole_zone": {"highest_filled": -6.85, "lowest_empty": -2.74}, "free_adsorbate": {"highest_filled": -4.05, "lowest_empty": -2.15}, "with_the_adsorbate_on_the_mesh": {"highest_filled": -4.45, "lowest_empty": -2.72, "shares_of_those_on_the_adsorbate": [0.96, 0.93]}}, "HSE06": {"clean_slab_over_the_whole_zone": {"highest_filled": -7.54, "lowest_empty": -2.34}, "free_adsorbate": {"highest_filled": -4.79, "lowest_empty": -1.28}, "with_the_adsorbate_on_the_mesh": {"highest_filled": -5.16, "lowest_empty": -1.89, "shares_of_those_on_the_adsorbate": [0.96, 0.82]}}}, "runs_below": "They are those on the slab with its adsorbate, and any that ran out of memory. The references' had like inputs, and are left out with their warnings. The first steps were stopped after six on purpose, which the DFT code can call a failure.", "run_times": ["relaxations with a learned potential, and not DFT (129 atoms): 20 s on one shared H100.", "search for poses with the learned potential PET-MAD-S 1.6.0 and D3, 2 runs (129 atoms): 1,282 to 1,413 s each on 16 vCPUs (AMD EPYC, Intel Xeon).", "r²SCAN+rVV10 first steps from several poses in the DFT code, 4 runs (129 atoms): 485 to 1,985 s each on 8 vCPUs (AMD EPYC, Intel Xeon).", "r²SCAN+rVV10 relaxation, 4 runs (129 atoms): 377 to 1,830 s each on 8 vCPUs (AMD EPYC, Intel Xeon).", "r²SCAN+rVV10 single point, 2 runs (129 atoms): 311 to 634 s each on 8 vCPUs (AMD EPYC, Intel Xeon).", "rev-vdW-DF2 and RPBE single points (129 atoms): 371 s on 8 vCPUs (AMD EPYC).", "HSE06 single point (129 atoms): 2,209 s on 16 vCPUs (Intel Xeon).", "ωB97M-V single point (129 atoms): 6,882 s on 16 vCPUs (Intel Xeon)."]}